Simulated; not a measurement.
{"formula": "Eu3(BO3)2", "space_group": "C2/c", "property": "dielectric response", "method": {"name": "r²SCAN finite displacements for the vibrations and the Born charges, by forces and Berry phases, and HSE06 perturbation theory for the electronic permittivity, at 0 K, in its magnetic order", "program": "dft", "known_error": "In our tests of this method on magnetic insulators in which HSE06 gave a value, most of them with a U, the electronic permittivity was typically 5% from the measured one (12 crystals, whose mean errors reached 10%), and the static one typically 7% (15, many measured at room temperature, whose mean errors reached 21%)."}, "notes": ["Perturbation theory here doesn't take r²SCAN with spin, so the electronic permittivity is HSE06's, on the same structure. In our tests HSE06's electronic permittivity was 5% below the measured one in MnO, but 20 and 51% above it in two compounds of Eu.", "The indices and the reflectance, at normal incidence, hold well below the gap and above the vibrations, and the polarisability is by Clausius and Mossotti's relation. A single permittivity is a mean over directions, and the single index and the reflectance follow from the mean electronic permittivity. The principal indices are listed lowest first, and the birefringence is their spread.", "Tensors have x along a and y in the plane of a and b, and a Born tensor is that of the atom at its site's listed position, with a row for each direction of the field. An element's sites are numbered in the structure's order.", "The listed frequencies are harmonic, at Γ and transverse, with each degenerate set given once. Stability away from Γ wasn't calculated.", "The remaining notes are on the crystal's structure and ground state.", "r²SCAN can make the volume of a compound of divalent Eu 5% too small.", "r²SCAN puts europium's filled 4f states too high, so the real gap may be much wider than r²SCAN's.", "r²SCAN can choose the wrong magnetic order, or give one to a crystal that really has none."], "caution": "Some of these results are doubtful; see the notes after them.", "structure": {"cell": {"a": 9.663, "b": 9.057, "c": 6.851, "beta": 99.03}, "sites": [["Eu", "4e", 0, 0.1155, 0.25], ["Eu", "8f", 0.187, 0.4381, 0.0669], ["B", "8f", 0.1375, 0.2432, 0.6261], ["O", "8f", 0.0461, 0.3267, 0.4952], ["O", "8f", 0.1374, 0.0905, 0.6127], ["O", "8f", 0.2353, 0.3124, 0.7663]], "relaxed_in": "r²SCAN", "starting_structure": "a measured one from the Crystallography Open Database"}, "values": {"static_permittivity": 9.31, "electronic_permittivity": 3.43, "ionic_permittivity": 5.88, "refractive_index": 1.85, "principal_refractive_indices": [1.775, 1.882, 1.897], "birefringence": 0.122, "reflectance_below_the_gap": 0.089, "electronic_polarisability_Å3_per_formula_unit": 15.8, "static_permittivity_tensor": [[9.28, 0, 0.27], [0, 9.62, 0], [0.27, 0, 9.04]], "electronic_permittivity_tensor": [[3.29, 0, 0.21], [0, 3.54, 0], [0.21, 0, 3.46]], "born_charges_e": [{"site": "Eu1", "mean": 2.51, "tensor": [[2.58, 0, 0.08], [0, 2.39, 0], [0.11, 0, 2.55]]}, {"site": "Eu2", "mean": 2.55, "tensor": [[2.33, 0.17, 0.1], [0.19, 2.82, 0.1], [0.17, 0.19, 2.51]]}, {"site": "B", "mean": 2.15, "tensor": [[1.48, -0.13, 1.2], [-0.02, 2.96, 0.06], [1.16, -0.02, 2.01]]}, {"site": "O1", "mean": -1.98, "tensor": [[-1.96, 0.37, -0.61], [0.38, -2.22, 0.09], [-0.7, 0.18, -1.77]]}, {"site": "O2", "mean": -1.97, "tensor": [[-1.47, 0.02, -0.24], [-0.01, -2.59, 0.04], [-0.25, 0.09, -1.85]]}, {"site": "O3", "mean": -2.0, "tensor": [[-1.67, -0.19, -0.49], [-0.22, -2.16, -0.3], [-0.44, -0.25, -2.17]]}], "infrared_active_frequencies_cm-1": [77, 87, 109, 116, 124, 130, 175, 184, 205, 208, 226, 228, 240, 261, 265, 275, 285, 305, 584, 589, 592, 596, 697, 717, 900, 912, 1206, 1218, 1231, 1242], "permittivity_that_each_adds": [0.06, 0.11, 0.11, 0.0, 0.03, 0.0, 1.59, 0.03, 0.19, 0.44, 0.75, 1.35, 0.18, 0.2, 0.07, 0.02, 0.13, 0.05, 0.02, 0.02, 0.0, 0.0, 0.08, 0.0, 0.0, 0.0, 0.16, 0.13, 0.09, 0.06], "other_optical_frequencies_cm-1": [52, 85, 91, 94, 107, 110, 128, 129, 142, 165, 181, 202, 207, 225, 234, 247, 254, 272, 272, 287, 302, 579, 579, 587, 592, 733, 748, 905, 914, 1204, 1212, 1228, 1234], "highest_polar_longitudinal_frequency_cm-1": 1334}, "ground_state": {"method": "r²SCAN", "program": "dft", "energy_above_hull_meV_per_atom": 4, "magnetic_order": "ferromagnetic"}, "notes_on_the_results": {"notes": ["Of the 5.88 that the ions add to the mean permittivity, 1.59 comes from the vibration at 175 cm⁻¹ (kinetic energy 64% O, 21% Eu and 15% B), 1.35 from that at 228 cm⁻¹ (74% O, 16% Eu and 11% B) and 0.75 from that at 226 cm⁻¹ (81% O and 12% Eu). The lowest vibration that adds 0.1 or more is at 87 cm⁻¹ (96% Eu), and adds 0.11. The polar vibrations' mean frequency, weighted by what each adds and taken over inverse squares, is 201 cm⁻¹. That leaves out those under 87 cm⁻¹, which together add only 0.06.", "The lowest optical vibration's kinetic energy is 86% Eu and 13% O, and the highest one's 75% B and 25% O.", "Where the gap without exact exchange is narrow or closed, as it is here, HSE06's electronic permittivity can be far off.", "The structure's symmetry forbids piezoelectricity.", "For comparison, the crystal was relaxed again and calculated wholly in PBEsol, with a U of 8.8 eV on Eu. Its volume there is 0.3% larger. Its gap on the k-mesh is then 2.98 eV. That gives a mean electronic permittivity of 3.56 and a static one of 9.78, with the lowest vibration at 51 cm⁻¹. That relaxation, and any run in PBEsol with phonons or Berry phases, count in this record's times, but not in its values.", "The remaining notes are on the crystal's structure and ground state.", "The crystal's relaxation began in space group R-3c with 22 atoms in the primitive cell, and didn't keep that symmetry.", "Going by its formulas, the lowest mixture of competing phases holds more trivalent Eu than the crystal does. r²SCAN binds that ion too weakly, and so puts the crystal too low against that mixture."]}, "run_times": {"this_property": ["r²SCAN finite-difference Γ-point phonons with their ground state (22 atoms, 147 k-points, spin-polarised): 36 min on 16 vCPUs (Intel Xeon).", "r²SCAN single point with Berry-phase polarisation, 34 runs (22 atoms, 6×6×6 k-mesh, spin-polarised): 18 s to 2.3 min each on 16 vCPUs, summing to 44 min.", "HSE06 single point (22 atoms, 32 k-points, spin-polarised): 79 s on 16 vCPUs (Intel Xeon).", "HSE06 DFPT permittivity and Born charges with their ground state (22 atoms, 32 k-points, further k-points of its own for the field's response, spin-polarised): 16 min on 32 vCPUs (Intel Xeon).", "PBEsol+U single point, 3 runs (spin-polarised): from 15 s (44 atoms, 20 k-points) to 32 s (44 atoms, 72 k-points) on 16 vCPUs (AMD EPYC), summing to 63 s.", "PBEsol+U relaxation (44 atoms, 20 k-points, spin-polarised, 6 steps): 36 s on 16 vCPUs (AMD EPYC).", "PBEsol+U single point with band energies, 2 runs (22 atoms, 147 k-points, spin-polarised): 14 s (bands at 5 k-points) and 31 s (bands at 77 k-points) on 16 vCPUs (AMD EPYC).", "PBEsol+U DFPT Γ-point phonons, permittivity and Born charges with their ground state (22 atoms, 48 k-points, further k-points of its own for the field's response, spin-polarised): 79 s on 16 vCPUs (AMD EPYC).", "Together these used 31 vCPU-hours."]}}